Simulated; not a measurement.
{"formula": "TlAmMo2O8", "space_group": "P4/nnc", "property": "magnetic ground state among collinear orders", "method": {"name": "r²SCAN", "program": "dft", "known_error": "On compounds of Ce, Yb and the actinides in our tests, it told rightly whether a magnet has a net moment or is an antiferromagnet in 29 of 41, and gave moments to 30 of 43 that have no magnetic order."}, "notes": ["The moments are spins alone, and a site's is that within a sphere whose radius is about 0.4 of its atom's shortest bond.", "The values with spin–orbit coupling rest on a further run, with no atom moved and the spins started along c. All the others leave it out.", "Nearly all the compounds of Am from which the hull is built are copies of like elements' compounds, so a missing competing phase is likelier than usual.", "A partly filled 5f shell has several states in r²SCAN, and a calculation can end in one that is up to 0.1 eV per atom above the lowest, with another gap and another ranking of the magnetic orders. In our tests against measurement, r²SCAN bound trivalent americium too weakly, by about 0.8 eV for each Am atom, and tetravalent by 0.4. So it can make americium divalent where it really isn't.", "The moments on americium are the spins alone, without the orbital moment. In trivalent americium, the usual kind, the orbital moment cancels the spin, so americium may really have no moment.", "r²SCAN puts the filled 5f levels of americium too high and the empty ones too low, so the real gap may be much wider than r²SCAN's, as it was by 1.5 to 2 eV in our tests of three dioxides.", "The ground state's two gaps alone don't show whether spin–orbit coupling has inverted the bands.", "With spin–orbit coupling a gap in r²SCAN is usually too narrow, unless the bands are inverted, so it needn't be nearer the real one than the gap without."], "caution": "Some of these results are doubtful; see the notes after them.", "values": {"magnetic_order": "ferromagnetic", "kind_of_order_is_decided_in_this_method": false, "net_moment_μB_per_formula_unit": 6.0, "magnetisation_T": 0.37, "site_moments_μB": {"Am": 5.51}, "with_spin_orbit": {"sizes_of_spin_moments_μB": {"Am": 5.33}, "net_spin_moment_μB_per_formula_unit": 5.84}, "without_it_on_the_same_k_points": {"sizes_of_spin_moments_μB": {"Am": 5.51}, "net_spin_moment_μB_per_formula_unit": 6.0}, "list_of_orders": [{"order": "parallel spins", "energy_meV_per_magnetic_atom": 0}, {"order": "spins opposed in half of the Am–Am pairs at 6.30 Å and half at 6.53 Å", "energy_meV_per_magnetic_atom": 0.5}, {"order": "spins opposed in all of the Am–Am pairs at 6.30 Å and half at 6.53 Å", "energy_meV_per_magnetic_atom": 0.5}, {"order": "spins opposed in none of the Am–Am pairs at 6.30 Å and half at 6.53 Å", "energy_meV_per_magnetic_atom": 0.6}]}, "structure": {"origin_choice": 2, "cell": {"a": 6.299, "c": 9.544}, "sites": [["Tl", "2a", 0.25, 0.25, 0.25], ["Am", "2b", 0.25, 0.25, 0.75], ["Mo", "4d", 0.25, 0.75, 0], ["O", "16k", 0.0549, 0.6375, 0.111]], "relaxed_in": "r²SCAN", "starting_structure": "a guess, made by putting other elements into another crystal's structure, with its cell estimated from like compounds, by learned potentials and a fit to DFT's volumes"}, "ground_state": {"method": "r²SCAN", "program": "dft", "energy_above_hull_meV_per_atom": 0}, "notes_on_the_results": {"notes": ["By their coarse meshes of k-points, the list's energies can be several meV off.", "The lowest orders that were compared lie within 1 meV per magnetic atom of each other, so in this method the crystal would order only below about 10 K, if at all, unless other pairs of spins couple more strongly.", "The magnetic order is undecided, since the lowest states are too close to rank with confidence. One of them has opposed spins and no net moment, and the values are for another.", "This is the lowest state found from five collinear starts. The list's distances and energies, per Am, are from rougher runs with fewer k-points, on the structure relaxed from parallel spins. With the full k-points, and relaxed only where that promised a gain, the best other state of short period (spins opposed in all of the pairs at 6.30 Å and half at 6.53 Å) lies 0.5 meV per Am higher. An order that turns over less often, as with two layers up and two down, or unevenly, as with one spin in four, lies closer to parallel spins, at +0.4 meV per Am with the full k-points, but isn't counted as the best other state. The gap depends on the order: in r²SCAN and on the same k-points, another state, with opposed spins and no net moment, has a gap that is 0.14 eV wider. In the rougher runs, an opposed order at +0.8 meV per Am has a gap in r²SCAN that is 0.20 eV wider than parallel spins'. The list leaves out further states, from +0.8 up."]}}